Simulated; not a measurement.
{"property": "binding of a point defect to a dislocation", "host": "Ge", "host_structure": "diamond-cubic", "dislocation": "90° Shockley partial", "burgers_vector": "1/6⟨112⟩, 2.32 Å long", "line": "⟨110⟩", "glide_plane": "{111}", "form": "glide set, with the single-period reconstruction, which in r²SCAN lies 0.05 eV/Å above the lowest form found", "defect": "interstitial N", "series": ["Interstitials at the 90° Shockley partial (single period) in Ge, by defect", "Interstitial N at the dislocations of Ge, by dislocation", "Interstitial N at the 90° Shockley partial (single period) in diamond-cubic elements, by host"], "definition": "The defect's energy in the perfect crystal less that at its best place found at the core, each over the same cell without it, so that a positive value means attraction. The defect is defined by the atoms added and removed, and may take any shape. The main value has the Fermi level at the middle of each method's own gap, and on each side the charge that HSE06 makes stable there, among those found. The cores' own bands keep their filling.", "cell": "A periodic cell of 576 atoms, 16.1 Å long along the line, has two straight dislocations of opposite sign, joined by a ribbon of intrinsic stacking fault. Each lies 20 Å from the nearest other, and the cell was strained to cancel its mean stress, except along the line. One dislocation takes the defect.", "method": "Plane-wave PAW DFT in our DFT code, at 0 K, with no vibrations or spin–orbit coupling. Every run has a cutoff of 330 eV (the middle of its fade, and below the program's default for many elements), with our DFT code's larger frozen core for Ge, and Gaussian smearing of 0.01 eV. r²SCAN relaxed the structures, at its own lattice. The values in HSE06 and a dielectric-dependent r²SCAN hybrid (5.6% exact exchange, which is 1/ε∞ in r²SCAN) are single points on those. Each supercell's energy follows our DFT code's search for lower electronic states, magnetic ones included. The reference is a perfect supercell of 576 atoms with the same length along the line. Forces are under 0.02 eV/Å, at the k-point (¼, ¼, ¼). Charged cells have Kumagai and Oba's correction, with r²SCAN's static permittivity (a mean of 17.7), and the two cells are aligned by the potential at the atoms farthest from the cores. A charge counts only where our own test finds its carriers bound to the defect, and not spread through the cell or along a core. A carrier that only a hybrid's own relaxation would trap is missed.", "search": "At the core the learned potential PET-MAD made 96 relaxations, from unlike hollows and other places and from random leaps. At each charge of the main search another learned potential relaxed 76 starts. In 40 more in all, the interstitial had changed places with a near atom. DFT relaxed 6 structures: the lowest of those, and at other charges its own lowest. The perfect crystal was searched likewise, with 9 in DFT.", "known_errors": "This kind of calculation missed its small check against measurements. In Si, r²SCAN binds neutral O 44% and neutral B 90% more strongly than measured, and neutral Au 53% more weakly, though measurements average over sites. A weaker check of sites, mostly against images of nitride alloys, passed with 9 of 10: in eight cases in GaN, AlN and diamond (four from one experiment) r²SCAN puts the solute on the observed side of the core, as its size alone would, and in GaN it picks the dislocation that gathers more Al, but not the one that gathers more Mg. Binding energies in other hosts, and the charge levels, are unchecked. In 15 repeats, a cell with 1.8 times the atoms changed r²SCAN's binding by 0.025 eV (3%) on average, and by up to 0.08 eV (20%) for a charged dopant in GaAs. In 5, a longer line changed it by 0.016 eV (1%) on average. In 29 random cases, two searches from different seeds, one twice as wide and neither with exchanges of atoms, gave main values within 0.05 eV in 25. For a vacancy and an interstitial in SiC they differed by 0.6 and 0.7 eV (19 and 66%). In 6 cases the energy at some charge differed by over 0.1 eV, so the other charges and the levels are less sure. On 67 bindings in 14 semiconductors, r²SCAN in VASP differed by 0.024 eV (2%) on average, and at most by 0.18 eV (43%), for Cu in InP. That leaves out five in which VASP ended in another spin state, and those in which it gave no value. In 58 tests of r²SCAN, PBEsol and RPBE on small cells, these settings gave forces within 0.5% of those at 600 eV with the default cores.", "doubts": ["Some of these results are doubtful; see the notes after them."], "charge": {"at_the_core": -1, "in_the_perfect_crystal": -1}, "binding_energy_eV": {"r²SCAN": 2.44, "HSE06": 2.53, "dielectric-dependent r²SCAN hybrid": 2.47}, "agreement": "All find attraction. They span 0.09 eV, or 4% of their mean size.", "by_charge": {"+1": {"r²SCAN at the core": "not calculated", "r²SCAN in the perfect crystal": "3 Ge at 1.81–1.90 Å, 0.0 μB"}, "0": {"r²SCAN at the core": "leaves holes in a band", "r²SCAN in the perfect crystal": "3 Ge at 1.84–1.89 Å, 1.0 μB"}, "−1": {"r²SCAN at the core": "3 Ge at 1.87–1.89 Å, 0.0 μB", "r²SCAN in the perfect crystal": "2 Ge at 1.78 Å, 0.0 μB", "binding_eV": {"r²SCAN": 2.44, "HSE06": 2.53}}}, "charge_levels": {"about": "Transitions between the charges that count, in eV above the perfect crystal's valence edge, so with no shallow, hydrogen-like ones. HSE06 has only the charges that r²SCAN makes stable, or nearly so, in or near its gap, at the core or in the crystal. The core's are given only within the window in which the clean core stays neutral, as judged by the clean array's bands and by opening a bond to trap two carriers.", "r²SCAN": {"crystal's_gap": 0.34, "in_the_perfect_crystal": {"+1/−1": 0.11}, "window": [0.02, 0.25], "at_the_core": "none found", "binding_eV_with_the_Fermi_level_at_the_window's_ends": [2.27, 2.44]}, "HSE06": {"crystal's_gap": 0.77, "in_the_perfect_crystal": {"+1/0": 0.31, "0/−1": 0.37}, "window": [0.04, 0.61], "at_the_core": "none found", "binding_eV_with_the_Fermi_level_at_the_window's_ends": [1.93, 2.53]}}, "by_place": {"about": "r²SCAN's binding at each unlike place that it relaxed, with the charge −1 there and in the perfect crystal.", "columns": ["x from the core's middle (Å)", "y", "the clean site's volume (% over the crystal's)", "nearest atoms", "binding (eV)"], "rows": [[0.7, -0.3, 0.2, "3 Ge at 1.87–1.89 Å", 2.44], [-0.3, -0.2, 1.0, "3 Ge at 1.86–1.89 Å", 2.34], [0.6, -0.2, 0.6, "3 Ge at 1.87–1.90 Å", 2.32], [-2.4, -0.5, 1.1, "3 Ge at 1.87–1.93 Å", 1.68]]}, "structures_in_r²SCAN": {"about": "Of the main states. Atoms are given in Å from the guest, with z along the line, and at the core y normal to {111}. The crystal's nearest neighbours are 2.46 Å apart. An interstitial's clean site is the six nearest atoms of the clean cell. A Löwdin charge depends on its basis, and suits only a comparison of the two places.", "clean_core": {"period_ang": 4.02, "in_8.03_ang_of_line": {"rings_of_3_4_5_or_7_atoms": {"5": 2, "7": 6}, "atoms_without_their_four_usual_neighbours": {}}, "shortest_and_longest_bonds_ang": {"Ge–Ge": [2.4, 2.56]}, "least_and_greatest_bond_angle_deg": [96, 134]}, "at_the_core": {"ang_from_the_core's_middle": 0.7, "side": "level with its middle", "clean_site's_Voronoi_volume_percent_over_the_crystal's": 0.2, "electron's_potential_energy_at_the_clean_site_over_the_far_atoms'_eV": 0.03, "nearest_atoms": "3 Ge at 1.87–1.89 Å", "host_atoms_that_moved_over_0.3_bonds": 1, "Lowdin_charge_e": -0.79, "moment_added_to_the_cell_muB": 0.0, "charge_correction_eV": 0.04, "atoms": ["N 0.00 0.00 0.00", "Ge 1.35 0.53 1.17", "Ge 0.47 -0.56 -1.73", "Ge -1.77 -0.42 0.51", "Ge -2.91 0.50 -1.43", "Ge 1.16 -2.87 -1.34", "Ge 1.34 3.00 0.83", "Ge 0.63 -0.45 3.35", "Ge -2.08 -2.86 0.68", "Ge -1.60 -0.52 -3.25", "Ge -2.79 0.53 2.55", "Ge 1.93 0.58 -3.27", "Ge 0.07 3.68 -1.23", "Ge 3.89 -0.27 0.86", "Ge -2.39 2.94 -1.30", "Ge -1.06 -3.78 -1.32", "Ge 1.15 -2.80 2.83", "Ge 2.25 -3.55 0.76"]}, "in_the_perfect_crystal": {"nearest_atoms": "2 Ge at 1.78 Å", "host_atoms_that_moved_over_0.3_bonds": 0, "Lowdin_charge_e": -0.87, "moment_added_to_the_cell_muB": 0.0, "charge_correction_eV": 0.05, "atoms": ["N 0.00 0.00 0.00", "Ge -1.50 -0.53 0.79", "Ge 1.51 0.51 0.79", "Ge -2.55 0.36 -1.18", "Ge 2.56 -0.39 -1.18", "Ge 1.18 0.39 -3.06", "Ge -1.17 -0.41 -3.06", "Ge 1.28 2.93 0.91", "Ge -1.27 -2.95 0.91", "Ge -2.35 0.39 2.89", "Ge 2.35 -0.41 2.89", "Ge 0.01 3.62 -1.09", "Ge -0.01 -3.64 -1.09", "Ge -2.33 2.81 -1.11", "Ge 2.33 -2.83 -1.11", "Ge 1.17 2.84 -3.11", "Ge -1.16 -2.86 -3.11"]}}, "notes_on_the_results": {"doubts": ["Our DFT code warned of gap_may_close in HSE06 and the dielectric-dependent r²SCAN hybrid."]}, "run_times": ["r²SCAN relaxation of the host alone in the dipole's cell, with a search for lower electronic states, in our DFT code (576 atoms): 386 s on 32 vCPUs (AMD EPYC).", "a search of a defect's sites and shapes, with the learned potential PET-MAD, 2 runs (576 atoms): 249 to 620 s each on 16 vCPUs (Intel Xeon).", "r²SCAN relaxation of the defect in the dipole's cell, with a search for lower electronic states, in our DFT code, 6 runs (577 atoms): 33 to 71 s each on one H100.", "relaxations with a learned potential, and not DFT, 12 runs (577 atoms): 7 to 17 s each on one shared H100.", "r²SCAN relaxation of the host after the guest has left, in the dipole's cell, with a search for lower electronic states, in our DFT code (576 atoms): 65 s on one H100.", "HSE06 single point of the defect in the dipole's cell, with a search for lower electronic states, in our DFT code (577 atoms): 57 s on one H100.", "HSE06 single point of the host alone in the dipole's cell, with a search for lower electronic states, in our DFT code (576 atoms): 48 s on one H200.", "r²SCAN relaxation of carriers that the clean core traps, in the dipole's cell, with a search for lower electronic states, in our DFT code, 2 runs (576 atoms): 402 to 1,248 s each on 32 vCPUs (AMD EPYC).", "dielectric-dependent r²SCAN hybrid single point of the defect in the dipole's cell, with a search for lower electronic states, in our DFT code (577 atoms): 71 s on one H100.", "dielectric-dependent r²SCAN hybrid single point of the host alone in the dipole's cell, with a search for lower electronic states, in our DFT code (576 atoms): 57 s on one H200.", "r²SCAN relaxation of the host alone in the perfect supercell, with a search for lower electronic states, in our DFT code (576 atoms): 359 s on 32 vCPUs (AMD EPYC).", "r²SCAN relaxation of the defect in the perfect supercell, with a search for lower electronic states, in our DFT code, 8 runs (577 atoms): 441 to 1,499 s each on 32 vCPUs (AMD EPYC).", "r²SCAN relaxation of the defect in the perfect supercell, with a search for lower electronic states, in our DFT code (577 atoms): 54 s on one H100.", "HSE06 single point of the defect in the perfect supercell, with a search for lower electronic states, in our DFT code, 2 runs (577 atoms): 52 to 56 s each on one H100.", "HSE06 single point of the host alone in the perfect supercell, with a search for lower electronic states, in our DFT code (576 atoms): 46 s on one H200.", "HSE06 single point of the defect in the perfect supercell, with a search for lower electronic states, in our DFT code (577 atoms): 48 s on one H200.", "dielectric-dependent r²SCAN hybrid single point of the defect in the perfect supercell, with a search for lower electronic states, in our DFT code (577 atoms): 67 s on one H200.", "dielectric-dependent r²SCAN hybrid single point of the host alone in the perfect supercell, with a search for lower electronic states, in our DFT code (576 atoms): 62 s on one H200."]}